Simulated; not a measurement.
{"formula": "Gd3Ga5O12", "space_group": "Ia-3d", "property": "an insulator's band gap by Slater's half-occupation idea, a semilocal stand-in for GW", "method": {"name": "the DFT-1/2 method, starting from the crystal as relaxed in r²SCAN", "program": "VASP 6.6.1; Quantum ESPRESSO 7.5 for the free atoms' tabulated potentials", "run_in": "PBEsol-1/2", "in_general": "Ferreira, Marques and Teles's method (2008) adds to PBEsol the change in an atom's potential on losing half an electron, cut off to give the widest gap. It is self-consistent, without spin–orbit coupling. Against Tran and Blaha's measured gaps (2017), ours average 0.3 eV too wide for 32 semiconductors (at worst 1.0), and too narrow for five wide-gap oxides (0.5), seven wide-gap halides (1.0), and copper(I) oxide and halides (0.9). Quantum ESPRESSO's atomic code gives that change in the potential, and VASP the levels. Our own scripts trim the change, add it to the PAW data, choose the shells and radii, and find the band edges.", "caveats": ["In our one comparison with measurement for a top that lies on f orbitals, the gap came out about 0.9 eV too narrow.", "The method is poor for magnets. In our tests the gaps of Fe₂O₃, MnO and NiO lay 0.6, 1.6 and 3.3 eV under the measured ones, Cr₂O₃'s wasn't widened, and CoO's and EuO's stayed closed. Both spins have the same correction here, but Doumont, Tran and Blaha (2019) did little better on the first five with one that depends on the spin. It can also err the other way: ferromagnetic GdN got a least direct gap of 1.9 eV, for a measured optical gap of 0.9 (Trodahl et al., 2007).", "Its base functional and its rule for d shells were kept here partly because the alternatives overshot measured gaps further, and this crystal may have been among those compared."]}, "notes": ["The method is poor for magnets. In our tests the gaps of Fe₂O₃, MnO and NiO lay 0.6, 1.6 and 3.3 eV under the measured ones, Cr₂O₃'s wasn't widened, and CoO's and EuO's stayed closed. Both spins have the same correction here, but Doumont, Tran and Blaha (2019) did little better on the first five with one that depends on the spin. It can also err the other way: ferromagnetic GdN got a least direct gap of 1.9 eV, for a measured optical gap of 0.9 (Trodahl et al., 2007)."], "caution": "Some of these results are doubtful; see the notes after them.", "values": {"band_gap_in_PBEsol-1/2_in_eV": 4.45, "excess_of_the_least_direct_gap_over_the_band_gap_in_PBEsol-1/2_in_eV": 0}, "structure": {"cell": {"a": 12.376}, "sites": [["Gd", "24c", 0.125, 0, 0.25], ["Ga", "16a", 0, 0, 0], ["Ga", "24d", 0.375, 0, 0.25], ["O", "96h", 0.0287, 0.0539, 0.6493]], "relaxed_in": "r²SCAN", "starting_structure": "a measured one from the Crystallography Open Database"}, "notes_on_the_results": {"notes": ["Band gap in PBEsol-1/2, by VASP, on the structure and in the magnetic order that r²SCAN gave: 4.45 eV, direct, at N.", "In plain PBEsol, the valence top's projection on the atoms' orbitals is 80% O p and 14% Gd f. Gd 4f came to hold a quarter of it once another shell had been corrected. Half an electron was taken from each of O 2p and Gd 4f.", "The radii were scanned on a coarser k-mesh, where plain PBEsol gives a gap of 3.30 eV. With O 2p's potential cut off at 1.55, 1.81 and 2.12 Å, the gap is 4.38, 4.46 and 3.71 eV, against 2.54 without it, so 1.70 Å was taken, at the peak of a curve through those. With Gd 4f's potential cut off at 0.46 and 0.54 Å, the gap is 4.46 and 4.29 eV, against 4.00 without it, so 0.46 Å was taken, though that is the least radius that was tried.", "With the correction, the projection is 49% Gd f and 48% O p at the valence top, and 99% Gd f at the conduction bottom. Both edges have much Gd f in them. The correction lowers all of a shell's orbitals alike, so the method is unreliable for such a gap. In our one comparison with measurement for a top that lies on f orbitals, the gap came out about 0.9 eV too narrow.", "Band gap in r²SCAN itself, by our DFT code in the ground state: 4.05 eV, direct, at Γ.", "Moments within atomic spheres in PBEsol-1/2: Gd 6.87 μB (r²SCAN has 6.88)."], "on_the_method": {"caveats": ["With the correction, the projection is 49% Gd f and 48% O p at the valence top, and 99% Gd f at the conduction bottom. Both edges have much Gd f in them. The correction lowers all of a shell's orbitals alike, so the method is unreliable for such a gap."]}}, "run_times": {"this_calculation": ["VASP, PBEsol-1/2 ground state and band-edge search, with the coarser runs that choose the correction (80 atoms, 3×3×3 k-mesh, spin-polarised): 8.3 h on 60 vCPUs (AMD EPYC)."]}}